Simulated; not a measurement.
{"formula": "SrV2O6", "space_group": "C2/m", "property": "point defect", "of": {"defect": "C on O's site", "site": ["O", "4i", 0.3019, 0, 0.4355]}, "method": {"name": "r²SCAN supercell at one k-point, searched from several starting structures in PBEsol, corrected for its size, and set against HSE06's band edges", "program": "VASP 6.6.1, with our DFT code for the band edges and the permittivity, and pydefect 0.10.1 for the correction", "known_error": "Twenty-four acceptors' levels were 0.26 eV from measured ones on average, and mostly too deep; formation energies were 0.5 eV off for Schottky and Frenkel pairs, nearly all in halides, and a like calculation of neutral oxygen vacancies was 0.8 eV off."}, "notes": ["The remaining notes are on the crystal's structure and ground state.", "In our tests on thirteen oxides of pentavalent V, the gap in r²SCAN was from 13% narrower than the measured one to 30% wider, and more often wider."], "caution": "Some of these results are doubtful; see the notes after them.", "values": {"stable_charges": null, "transition_levels": null, "formation_energy_with_fermi_level_at_valence_band_top_eV": null, "formation_energy_with_fermi_level_in_mid_gap_eV": null}, "structure": {"cell": {"a": 9.298, "b": 3.635, "c": 7.397, "beta": 109.35}, "sites": [["Sr", "2a", 0, 0, 0], ["V", "4i", 0.1858, 0, 0.6307], ["O", "4i", 0.0244, 0, 0.6794], ["O", "4i", 0.3019, 0, 0.4355], ["O", "4i", 0.3184, 0, 0.8488]], "relaxed_in": "r²SCAN", "starting_structure": "a calculated one from the Alexandria database"}, "ground_state": {"method": "r²SCAN", "program": "our DFT code", "energy_above_hull_meV_per_atom": 33, "magnetic_order": "none"}, "notes_on_the_results": {"notes": ["Charges from +4 to −2 were calculated, in a supercell of 72 atoms whose images lie 9.8 Å apart. There, at one mean-value k-point, away from Γ, VASP relaxed 23 defect structures with PBEsol, and then, with r²SCAN, the best at each charge that the defect held. A relaxation stops, often at its first step in the second functional, once it is predicted to gain under 4 meV more in the first or 8 meV in the second, and that gain is counted. One that runs out of steps may have up to 50 meV left. The size correction (after Kumagai and Oba) uses a static permittivity of 9 to 32 by axis. Of three sites it is on the one that is lowest at a charge of −2, by 1.17 and 1.32 eV in PBEsol. Its other charges were started only there, and on another site its levels may differ.", "The band edges are HSE06's, by our DFT code, 4.0 eV apart. Aligned by the mean electrostatic potential, HSE06's valence-band top lies 0.67 eV below r²SCAN's, and its conduction-band bottom 0.52 eV above r²SCAN's, whose gap is 2.80 eV with the supercell's settings. Unless it is said below, a deep level stays put while those edges move, so its depth changes by that edge's shift.", "The defect's levels aren't settled, since at a charge of +4 the whole cell rearranged. Started from the same rearrangement, the perfect supercell falls by 0.14 eV in PBEsol, so at the search's rough settings the crystal itself isn't stable.", "The study goes on without counting those runs of the defect, so none of the numbers below is settled. Started from the distortion around one of the defect's states, the perfect supercell falls by 0.13 eV in PBEsol, and each state's energy may hold a gain of that kind. As the Fermi level rises through the gap, the defect's charge goes from +4 to +3, then +1, then −2. (+4/+3) lies 2.08 eV above the valence-band top and 1.92 eV below the conduction-band bottom. (+3/+1) lies 2.74 eV above the valence-band top and 1.26 eV below the conduction-band bottom. It takes more than one electron at once (negative U), and there the charge +2 lies 0.28 eV higher. (+1/−2) isn't settled: at a charge of 0, a further electron may well be held like the one before it, but this method can't show by how much. Whatever that state's energy, the charges +1 and −1 cross 3.45 eV above the valence-band top and 0.54 eV below the conduction-band bottom, so the donor level is at least that deep. The charge of −2 may not be stable at all, since the state at a charge of 0 may lie lower.", "At a charge of −2, it has 3 V at 1.87 to 2.01 Å, where O had 3 V at 1.90 to 2.07 Å. At a charge of +1, with one unpaired electron and 80% of the atoms' spin on one V, it has 2 O at 1.35 to 1.38 Å and 1 V at 2.04 Å, where O had 3 V at 1.90 to 2.07 Å (of which 2 V are now 2.18 to 2.88 Å away), and lies 0.9 Å off the site, and 2 O atoms have moved 1.0 to 1.2 Å towards the defect's site. At a charge of +3, with one unpaired electron and 76% of the atoms' spin on two V, it has 2 O at 1.28 Å and 1 V at 2.03 Å, where O had 3 V at 1.90 to 2.07 Å (of which 2 V are now 2.85 to 2.97 Å away), and lies 1.4 Å off the site, and one O atom has moved 1.5 Å towards the defect's site. At a charge of +4, it has 2 O at 1.28 Å, where O had 3 V at 1.90 to 2.07 Å (of which 3 V are now 2.10 to 2.94 Å away), and lies 1.5 Å off the site, and one O atom has moved 1.3 Å towards the defect's site.", "Formation energy, not settled: 3.97 eV with the Fermi level in mid-gap (−4.02 eV at the valence-band top and 5.26 eV at the conduction-band bottom), under the conditions of growth that favour the defect most, with chemical potentials, counted from the elements at 0 K, of −1.76 eV for C and −1.27 eV for O, in equilibrium with solid V₂O₅ from our own calculations, solid Sr₂V₂O₇, solid SrCO₃ from the Materials Project and solid SrV₆O₁₅ from the Materials Project. Where the energy is below zero, the defect would form until it had moved the Fermi level. These energies put the crystal 29 meV per atom above its competing phases of other formulas, which is within the functional's error, so it is taken as level with them, which narrows the chemical potentials' range or fixes them.", "At a charge of +3 the defect can capture a hole from the valence-band top, which frees 2.08 eV. Its luminescence isn't settled, since its levels aren't, so these numbers are only for information. The atoms then move, by 3.9 amu^½ Å in mass-weighted distance, and give 0.75 eV to phonons, so the emission peaks at 1.33 eV. Of that relaxation, 0.37 eV is the correction for the cell's size, mostly for the ions' polarisation beyond it. The motion and its forces are only those within the cell. By the forces that set off that motion, the phonons' mean energy is 77 meV, and so the Huang–Rhys factor is 9.8. That makes the band 0.56 eV wide at half its height in the cold, and 0.59 eV at 300 K. The two states' parabolas cross 0.59 eV up, which is the classical barrier to capture without light. Any error in HSE06's gap passes into these energies.", "At a charge of +4, +2 and +1 at least one starting structure didn't settle, or rearranged the whole cell, and is left out.", "These further numbers aren't settled. Another state at a charge of +4 isn't counted, since the whole cell rearranged. If it is counted, then by r²SCAN's own states, at +4, +3, +2, +1, 0, −1 and −2, (+4/+3) lies 1.69 eV below the conduction-band bottom, (+1/−2) lies 0.76 eV below the conduction-band bottom and (+1/0) lies 0.13 eV inside the conduction band. A rearranged cell's energy may include the 0.14 eV that the perfect supercell gains too. The formation energy in mid-gap is then 3.75 eV, under the conditions of growth that favour the defect most.", "No charge more positive than +4 was calculated, though it may reach one, so a level may be missing, and the formation energy too high. Only the nearest neighbours are listed, so longer bonds may be left out.", "The remaining notes are on the crystal's structure and ground state.", "The crystal lies 33 meV per atom above another structure of this formula, a measured one (COD 1540209) in space group Pnma."]}, "run_times": {"this_property": ["Our DFT code, r²SCAN single point (9 atoms, 100 k-points): 10 s on 4 vCPUs (Intel Xeon).", "Our DFT code, HSE06 single point with band energies (9 atoms, 100 k-points, bands at 2 k-points): 44 s on 16 vCPUs (AMD EPYC).", "Our DFT code, r²SCAN single point with band energies (9 atoms, 192 k-points, bands at 4 k-points): 12 s on 4 vCPUs (Intel Xeon).", "Our DFT code, r²SCAN DFPT Γ-point phonons, permittivity and Born charges with their ground state (9 atoms, 120 k-points, further k-points of its own for the field's response): 17 s on 16 vCPUs (AMD EPYC).", "pydefect, finite-size charge corrections, 29 runs: 2 to 4 s each on 4 vCPUs, summing to 70 s.", "Its runs, timed or not, include those on the perfect crystal, and any on an element, but not those behind its hull of competing phases."]}}